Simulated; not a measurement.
{"fragment": "CF2CCHC(CF2)OH", "formula": "C5H2OF4", "face": "θ-CuAl₂(101)", "about": "Part of a network of reactions for the thermal atomic layer deposition of CuAl2 on itself. The slab was cut from the crystal at rev-vdW-DF2's lattice (a = 6.044, c = 4.870 Å), and is 6.3 Å thick, with its lowest 42% of atoms held and Al and Cu outermost. In rev-vdW-DF2 its surface energy is 20% above that of the lowest face that was tried, (001), at chemical potentials midway between those of the film's equilibria with its two neighbouring solids. In rev-vdW-DF2's tests of this slab with Cl, CO and an adatom, a finer k-mesh than the energies' moved an energy of adsorption by up to 0.03 eV (2.5%), a wider cell (where the site was the same) by 0.01 eV (1.1%), and more held layers by 0.11 eV (10.4%), where the percentages are of those energies' mean size. By rev-vdW-DF2's static energies this ending would take up more Al even at the film's Al-poor limit, so a lone fragment here binds to a face that would probably be partly covered. The film is taken to be this form of the crystal, though it may grow in another, or be amorphous.", "method": "Plane-wave PAW DFT. rev-vdW-DF2 made the structures and vibrations, from starts that learned potentials proposed, and r²SCAN+rVV10, optB88-vdW and RPBE are single points on those structures. optB88-vdW is close kin to rev-vdW-DF2, so their agreement shows little, and RPBE has no dispersion, so it binds large fragments too weakly. A star marks what is adsorbed. Each fragment is alone in its cell on a clean face, where a film that grows is crowded and rough. Energies are electronic, with no zero-point energy unless they say so. The slab is Al64Cu32, with its lowest 40 atoms held, in a cell of 1.88 nm² by 22.5 Å, with a dipole correction. Its k-mesh is 2×2 shifted for structures and 2×2 shifted for energies, which are extrapolated from a Gaussian smearing of 0.2 eV. Each energy had a search for lower electronic states. rev-vdW-DF2's also tested for a magnet, and the other methods have spin only where it found one. Free molecules and solids were relaxed in rev-vdW-DF2 too, in cells and meshes of their own, and each method has one cutoff for them and the slab. Atoms count as bonded within 1.22 times the sum of their covalent radii plus 0.1 Å, and hollows of different stacking aren't told apart. Wavenumbers are with the slab held still, so by the reduced mass the stretch of a bond to one of its atoms is too low, by up to about half where that atom is much the lighter.", "search": "The learned potential PET-MAD relaxed 112 starts, which were made by docking it at random sites. It then tried 96 changes to the lowest. Another learned potential relaxed 144 more starts. DFT relaxed 4 of the proposed structures.", "known_errors": ["Against 9 binding energies of H, O and small molecules on Ru, Rh and Ir, derived from measurements, the mean absolute error was 0.33 eV (29% of the mean size) in rev-vdW-DF2, 0.49 (43%) in r²SCAN+rVV10, 0.33 (29%) in optB88-vdW and 0.29 (25%) in RPBE. In rev-vdW-DF2, all of them were too strong. RPBE's error is mostly that of NH₃ and two alkanes, which it binds too weakly or not at all. In rev-vdW-DF2, 7 differences between them of over 0.2 eV (0.61 on average) were 25% off, and 100% had the right sign. So rev-vdW-DF2 missed our pass mark (0.2 eV and 25%, with differences under 50% off and 85% right in sign). Trends between faces are barely tested. No measured case had a halogen, a precursor or a large ligand, or was on Mo or a compound.", "A random 75 early fragments were searched again, about three times as hard and from another seed. In rev-vdW-DF2 that found a state over 0.1 eV lower (3% of a mean formation energy) in 6 of them, by at most 0.8 eV. The larger ones among them had had about 50 to 65 starts on PET-MAD, where later ones have 112."], "first_starts_that_became_something_else_on_PET-MAD": {"CF2CCHC(CF)OH* + F*": 18, "CFCCHC(CF2)OH* + F*": 17, "CFCCHC(CF)OH* + 2 F*": 10, "CCCHC(CF2)OH* + 2 F*": 4, "others": 13}, "adsorption_energy_eV": {"reaction": "CF2CCHC(CF2)OH(g) → CF2CCHC(CF2)OH*", "rev-vdW-DF2": -2.3, "r²SCAN+rVV10": -2.72, "optB88-vdW": -2.44, "RPBE": -0.92, "range": "1.80 eV, 86% of their mean size (0.42 eV without RPBE)", "signs": "agree"}, "formation_energy_eV": {"reaction": "H2O(g) + 5 CH4(g) + 4 HF(g) → CF2CCHC(CF2)OH* + 12 H2(g)", "rev-vdW-DF2": 9.01, "r²SCAN+rVV10": 9.66, "optB88-vdW": 8.71, "RPBE": 11.39, "range": "2.68 eV, 28% of their mean size (0.95 eV without RPBE)", "signs": "agree"}, "desorption": {"about": "Whole, by detailed balance with an ideal gas, assuming that every collision sticks with no barrier, on 15 sites a nm². It may react sooner. The adsorbate's atoms vibrate harmonically on a rigid slab, with imaginary modes and those under 50 cm⁻¹ raised to that, which understates the entropy of what is loosely bound.", "°C": [200, 300, 400], "rev-vdW-DF2_zero_point_change_on_adsorbing_eV": 0.01, "free_energy_of_adsorption_at_10_Pa_eV": {"rev-vdW-DF2": [-0.79, -0.48, -0.17], "r²SCAN+rVV10": [-1.21, -0.9, -0.59], "optB88-vdW": [-0.92, -0.61, -0.3], "RPBE": [0.6, 0.91, 1.22]}, "log10_rate_constant_per_s": {"rev-vdW-DF2": [-4.6, -0.4, 2.5], "r²SCAN+rVV10": [-9.1, -4.1, -0.7], "optB88-vdW": [-6.0, -1.6, 1.5], "RPBE": [10.2, 11.8, 12.8], "range": [19.3, 15.9, 13.5], "range_without_RPBE": [4.5, 3.7, 3.2]}}, "in_rev-vdW-DF2": {"bonded": "O to 1 Al; C to 1 Al and 1 Cu; C to 1 Al", "bonds_to_the_slab_Å": {"O1–Al(s)": [2.26], "C6–Al(s)": [2.03], "C6–Cu(s)": [2.36], "C10–Al(s)": [2.1]}, "own_bonds_Å": {"O1–C3": 1.4, "C3–C4": 1.35, "C4–C6": 1.47, "C6–C7": 1.35, "C7–F8": 1.33, "C7–F9": 1.33, "C3–C10": 1.49, "C10–F11": 1.41, "C10–F12": 1.38}, "bader_charge_e": -1.56, "bader_charges_e": {"O1": -1.19, "C3": 0.4, "C4": 0.01, "C6": -0.51, "C7": 1.08, "F8": -0.63, "F9": -0.66, "C10": 0.57, "F11": -0.63, "F12": -0.64}, "work_function_eV": {"clean": 4.58, "with_it": 4.63}, "d_band_centre_of_the_bonded_atoms_when_clean_eV": -3.3, "largest_move_of_a_slab_atom_Å": 0.18, "wavenumbers_cm-1": "41 50 70 95 111 121 158 171 178 199 258 283 319 363 451 495 514 535 559 578 630 718 796 842 915 947 1016 1122 1156 1199 1244 1288 1574 1631 3058 3443", "poses_and_their_eV_above_it_on_the_structures_mesh": [["O to 1 Al; C to 1 Al and 1 Cu; C to 1 Al", 0.0], ["O to 1 Al; C to 1 Al (×2)", 0.13], ["C to 1 Cu; C to 1 Al (×2)", 0.21]], "structure_Å": "O1 0.00 0.00 1.61; H2 -0.86 0.36 1.93; C3 0.03 -1.37 1.92; C4 1.19 -2.06 1.94; H5 1.10 -3.11 2.24; C6 2.52 -1.55 1.56; C7 3.56 -1.93 2.32; F8 3.50 -2.68 3.41; F9 4.82 -1.56 2.12; C10 -1.32 -2.00 1.94; F11 -2.18 -1.19 2.70; F12 -1.27 -3.22 2.56; Al(s) 0.23 0.60 -0.55; Cu(s) 2.85 -2.99 -0.29; Al(s) 2.80 -0.33 -0.04; Al(s) -2.00 -2.06 -0.05"}, "run_times": ["a search for a fragment's poses with the learned potential PET-MAD (108 atoms): 2,029 s on 16 vCPUs (Intel Xeon).", "relaxations with a learned potential, and not DFT (108 atoms): 44 s on one shared H100.", "rev-vdW-DF2 relaxation of a slab, 5 runs (96 to 108 atoms): 142 to 465 s each on 16 vCPUs (AMD EPYC, Intel Xeon).", "rev-vdW-DF2 single point on a slab, with a search for lower electronic states, 3 runs (96 to 108 atoms): 22 to 177 s each on 16 vCPUs (AMD EPYC).", "r²SCAN+rVV10 single point on a slab, with a search for lower electronic states, 2 runs (96 to 108 atoms): 81 to 365 s each on 16 vCPUs (AMD EPYC, Intel Xeon).", "optB88-vdW single point on a slab, with a search for lower electronic states, 2 runs (96 to 108 atoms): 42 to 64 s each on 16 vCPUs (AMD EPYC, Intel Xeon).", "RPBE single point on a slab, with a search for lower electronic states, 2 runs (96 to 108 atoms): 20 to 38 s each on 16 vCPUs (AMD EPYC).", "rev-vdW-DF2 force constants of an adsorbate by finite differences in the DFT code, 2 runs (108 atoms): 1,396 to 1,421 s each on 16 vCPUs (Intel Xeon)."]}